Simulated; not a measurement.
{"formula": "NaB3O3(OH)4", "space_group": "C2/c", "property": "effective masses", "method": {"name": "r²SCAN without spin–orbit coupling or phonons, as the bare bands' conductivity masses, averaged over each edge's carriers at 300 K", "program": "The DFT code and BoltzTraP2 26.3.1", "known_error": "We have no test on bands as narrow as its holes', whose masses depend strongly on the functional, and whose real carriers often hop as small polarons, while in our tests the electrons' masses of 12 semiconductors were 8% off HSE06's."}, "notes": ["A carrier's mass is the harmonic mean over directions.", "The distance to the next band is the least at one k-point, among the states within 0.1 eV of the edge.", "A density-of-states mass gives the effective density of states at 300 K, and can lie under the conductivity mass where a band isn't parabolic.", "Values are capped at 50 mₑ. A heavier mass is only rough, and the interpolation's noise can make it far too light.", "Coordinates of k are in the reciprocal axes of the conventional cell.", "The remaining notes are on the crystal's structure and ground state.", "The gap in r²SCAN is typically 20 to 30% too narrow, by our tests."], "values": {"electron_mass_mₑ": 0.58, "electron_masses_by_direction_mₑ": {"at 4° from the normal to the ab plane": 0.51, "along b": 0.61, "at 4° from a": 0.64}, "electron_density_of_states_mass_mₑ": 0.58, "effective_density_of_conduction_states_at_300_K_per_cm3": 1.1e+19, "conduction_bottom_at": "Γ", "distance_to_the_next_conduction_band_eV": 1.36, "hole_mass_mₑ": 22, "hole_masses_by_direction_mₑ": {"at 23° from [10−1]": 9.8, "at 30° from [101]": 38, "along b": "over 50"}, "hole_density_of_states_mass_mₑ": 15, "effective_density_of_valence_states_at_300_K_per_cm3": 1.5e+21, "valence_top_at": "zone-boundary point k = (1, 0, 0)", "distance_to_the_next_valence_band_eV": 0.0}, "structure": {"cell": {"a": 18.327, "b": 9.848, "c": 6.261, "beta": 104.21}, "sites": [["Na", "8f", 0.173, 0.2377, 0.1028], ["H", "8f", 0.0519, 0.0792, 0.9733], ["H", "8f", 0.0591, 0.4422, 0.0017], ["H", "8f", 0.1956, 0.4337, 0.8309], ["H", "8f", 0.2493, 0.3839, 0.45], ["B", "8f", 0.0215, 0.3012, 0.5163], ["B", "8f", 0.097, 0.1011, 0.5008], ["B", "8f", 0.1587, 0.3288, 0.5538], ["O", "8f", 0.0295, 0.16, 0.5183], ["O", "8f", 0.0501, 0.3436, 0.9946], ["O", "8f", 0.0805, 0.3833, 0.5165], ["O", "8f", 0.1009, 0.0364, 0.9802], ["O", "8f", 0.1562, 0.1807, 0.4946], ["O", "8f", 0.1952, 0.4002, 0.4044], ["O", "8f", 0.1991, 0.3389, 0.7839]], "relaxed_in": "r²SCAN", "starting_structure": "a measured one from the Crystallography Open Database"}, "ground_state": {"method": "r²SCAN", "program": "dft", "energy_above_hull_meV_per_atom": 0, "magnetic_order": "none"}, "notes_on_the_results": {"notes": ["Holes, whose edge lies at the zone-boundary point k = (1, 0, 0): 9.79 mₑ at 23° from [10−1], 37.6 at 30° from [101] and 140 along b, with a harmonic mean of 22.1. Their density-of-states mass, with all bands and valleys, is 15.4 mₑ. At the edge's own wavevector, the next band lies 0.07 eV lower. Among the states within 0.1 eV of the edge, that vertical distance falls to zero."]}, "run_times": {"this_property": ["r²SCAN single point with band energies, 5 runs (60 atoms, 24 k-points): from 14 s (bands at 37 k-points) to 60 s (bands at 320 k-points) on 16 vCPUs (AMD EPYC), summing to 3.6 min.", "BoltzTraP2, band interpolation and Boltzmann transport (60 atoms, 8 bands, 275 irreducible k-points): 4 s on 4 vCPUs (Intel Xeon).", "Together these used 58 vCPU-minutes."]}}